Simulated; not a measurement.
{"formula": "Ba3Au2Sb2", "space_group": "C2/m", "property": "electric field gradients and quadrupole couplings", "method": {"name": "r²SCAN+rVV10", "program": "dft", "known_error": "These runs use's own PAW data, which differ from the ground state's."}, "notes": ["The gradients are for atoms at rest. Vzz is the tensor's principal value of largest size. A coupling is the size of eQVzz/h, for the isotope's tabulated quadrupole moment Q (Stone, IAEA, INDC(NDS)-0833, 2021). A site's number counts its element's sites in the structure's order.", "Spin–orbit coupling is left out, which can move the gradients at and beside Au and Sb. In our tests it moved some heavy elements' by next to nothing, and Bi's in Bi₂Se₃ by over half."], "caution": "Some of these results are doubtful; see the notes after them.", "values": {"sites": {"Ba1": {"Vzz_1e21_V_per_m2": 4.92, "asymmetry": 0.51, "isotope": "137Ba", "quadrupole_coupling_size_MHz": 28.1, "highest_NQR_line_MHz": 14.6}, "Ba2": {"Vzz_1e21_V_per_m2": -4.38, "asymmetry": 0.23, "isotope": "137Ba", "quadrupole_coupling_size_MHz": 25.0, "highest_NQR_line_MHz": 12.6}, "Au": {"Vzz_1e21_V_per_m2": 39.7, "asymmetry": 0.06, "Vzz_axis": "at 89° to its shortest bond (to Au)", "isotope": "197Au", "quadrupole_coupling_size_MHz": 525, "highest_NQR_line_MHz": 263}, "Sb": {"Vzz_1e21_V_per_m2": 34.6, "asymmetry": 0.56, "isotope": "121Sb", "quadrupole_coupling_size_MHz": 454, "highest_NQR_line_MHz": 129}}}, "structure": {"cell": {"a": 12.142, "b": 4.943, "c": 8.414, "beta": 110.01}, "sites": [["Ba", "2a", 0, 0, 0], ["Ba", "4i", 0.1729, 0, 0.6522], ["Au", "4i", 0.3057, 0, 0.0617], ["Sb", "4i", 0.4652, 0, 0.664]], "relaxed_in": "r²SCAN+rVV10", "starting_structure": "a calculated one from the Alexandria database"}, "ground_state": {"method": "r²SCAN+rVV10", "program": "dft", "energy_above_hull_meV_per_atom": 106, "magnetic_order": "none"}, "notes_on_the_results": {"notes": ["By Löwdin's projections in the DFT code, Au's d orbitals hold 9.71 electrons, and dxy + dx²−y² − (dxz + dyz)/2 − dz² is 0.00, with z along the axis of Vzz. These counts move charge from anions to cations, so they compare only between sites with like neighbours, and to about 0.03 electron. A positive imbalance makes Vzz more positive, but uneven p orbitals, which aren't counted, often outweigh it.", "The gradient at Au is less sure than the known error says. Those of linear gold(I) were 11 to 38% too small, and those of square-planar gold(III) up to 1.9 mm/s off, most of all where the measured one is near zero.", "At Ba1, Ba2 and Sb, a coarser mesh of k-points may change the gradient by up to a quarter, or by 0.04 × 10²¹ V/m² where it is small."]}, "run_times": {"this_property": ["r²SCAN+rVV10 single point with electric field gradients (7 atoms, 1,728 k-points): 89 s on 16 vCPUs (Intel Xeon).", "r²SCAN+rVV10 single point with electric field gradients on a coarser k-mesh as a check (7 atoms, 972 k-points): 42 s on 4 vCPUs (Intel Xeon).", "r²SCAN+rVV10 single point (7 atoms, 400 k-points): 15 s on 16 vCPUs (AMD EPYC).", "Together these used 31 vCPU-minutes."]}}